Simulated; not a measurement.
{"formula": "Li4Y3US8", "space_group": "R-3m", "property": "plasma frequency and Fermi velocity", "method": {"name": "r²SCAN", "program": "The DFT code and BoltzTraP2 26.3.1", "known_error": "In our tests on 28 metals, its plasma frequencies missed the measured ones by 13% in the median and were mostly too high, most of all in the magnets Fe and FeSn, at 1.7 and 2.6 times the measured."}, "notes": ["BoltzTraP2 interpolated the bands from 489 irreducible k-points. The sums over the Fermi surface are at 300 K, without spin–orbit coupling. The plasma frequency is Drude's, unscreened. All electrons are taken to have one mean free path λ, which isn't calculated. Correlations that make electrons heavier are left out.", "In reality an actinide's 5f bands are much changed by spin–orbit coupling and by correlation, which are left out, so these figures are only a rough guide wherever those bands reach the Fermi level.", "These are the figures of the magnetic order that is given, and can change much with that order.", "The remaining notes are on the crystal's structure and ground state.", "A partly filled 5f shell has several states in r²SCAN, and a calculation can end in one that is up to 0.1 eV per atom above the lowest, with another gap and another ranking of the magnetic orders.", "The ground state's moments on uranium are the spins alone, without the orbital moments that spin–orbit coupling brings. The real moments on uranium, and their order, may be quite different, or they may vanish.", "r²SCAN puts the filled 5f levels of uranium too high and the empty ones too low, which can close a gap, and then makes its magnetic order unreliable.", "r²SCAN can give a metal moments that are too large, or that the real one lacks, and can choose the wrong order."], "caution": "Some of these results are doubtful; see the notes after them.", "values": {"plasma_frequency_eV": 0.38, "rms_fermi_velocity_1e5_m_per_s": 1.71, "resistivity_times_mean_free_path_1e-16_ohm_m2": 678, "lowest_plasma_frequency_eV": 0.28, "highest_plasma_frequency_eV": 0.42, "resistivity_times_mean_free_path_along_best_axis_1e-16_ohm_m2": 542, "resistivity_times_mean_free_path_along_worst_axis_1e-16_ohm_m2": null, "spin_polarisation_of_current_percent": 99}, "structure": {"cell": {"a": 7.87, "c": 18.545}, "sites": [["Li", "3a", 0, 0, 0], ["Li", "9e", 0.5, 0, 0], ["Y", "9d", 0.5, 0, 0.5], ["U", "3b", 0, 0, 0.5], ["S", "6c", 0, 0, 0.2498], ["S", "18h", 0.1691, 0.8309, 0.584]], "relaxed_in": "r²SCAN", "starting_structure": "a calculated one from the Alexandria database"}, "ground_state": {"method": "r²SCAN", "program": "dft", "energy_above_hull_meV_per_atom": 20, "magnetic_order": "ferromagnetic", "kind_of_order_is_decided_in_this_method": false}, "notes_on_the_results": {"notes": ["The plasma frequency is 0.42 eV in the ab plane and 0.28 along c, with a root mean square of 0.38.", "The resistivity times λ is 542 × 10⁻¹⁶ Ω m² in the ab plane and 1400 along c, with a harmonic mean of 678. A product of over 999 isn't given as a value, since it is only rough, and the k-mesh's noise can make it far too low.", "The mean plasma frequency is 0.37 eV for the majority spin and 0.02 eV for the minority spin, which add in squares. In these sums the two spins have 0.04 and 0.00 states per eV and atom. With one relaxation time, the current's spin polarisation is 99%, in favour of the majority spin.", "In this method it has few carriers, whose number rests on a slight overlap of the bands, so these figures are only rough.", "The remaining notes are on the crystal's structure and ground state.", "The magnetic order is undecided, since the lowest states are too close to rank with confidence.", "The ground state's bands, in r²SCAN, touch or overlap only slightly, and that functional can close a real gap.", "Spin–orbit coupling takes the ground state's density of states at the Fermi level from 0.05 to 0.07 per eV per atom."]}, "run_times": {"this_property": ["r²SCAN single point with band energies, 7 runs (16 atoms, 1,024 k-points, spin-polarised): from 42 s (bands at 77 k-points) to 3.8 min (bands at 320 k-points) on 16 vCPUs, summing to 16 min.", "BoltzTraP2, band interpolation and Boltzmann transport, 4 runs (16 atoms, 8 bands): from 3 s (32 irreducible k-points) to 6 s (489 irreducible k-points) on 4 vCPUs (AMD EPYC), summing to 16 s.", "Together these used 4.3 vCPU-hours."]}}